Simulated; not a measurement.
{"formula": "TaMnIrAl", "space_group": "F-43m", "property": "spin–orbit splittings at the band edges", "method": {"name": "r²SCAN with spin–orbit coupling", "program": "dft", "known_error": "In our tests on 11 semiconductors with no atom heavier than tellurium, r²SCAN's split-off energies were typically 5% under the measured ones (in Carrier and Wei, arXiv:cond-mat/0403409), while its gaps are usually too narrow, and its spin splittings have had only one test against measurement (Sakano et al., arXiv:1205.3005)."}, "notes": ["The bands, and so the gap, were made self-consistent with spin–orbit coupling, with no atom moved.", "The remaining notes are on the crystal's structure and ground state.", "In an intermetallic compound, boride, carbide or silicide of a transition metal, the gap in r²SCAN can be too wide as well as too narrow."], "structure": {"cell": {"a": 6.078}, "sites": [["Ta", "4a", 0, 0, 0], ["Mn", "4c", 0.25, 0.25, 0.25], ["Ir", "4d", 0.75, 0.75, 0.75], ["Al", "4b", 0.5, 0.5, 0.5]], "relaxed_in": "r²SCAN", "starting_structure": "a calculated one from the Open Quantum Materials Database"}, "values": {"r²SCAN_gap_without_the_coupling_eV": 0.28, "r²SCAN_gap_with_the_coupling_eV": 0.27, "valence_top_at": "Γ", "conduction_bottom_at": "X", "valence_split_off_energy_eV": 0.026, "valence_spin_splitting_meV": 0, "valence_spin_splitting_coefficient_α_eV_Å": "under 0.05", "conduction_spin_splitting_meV": 0, "conduction_spin_splitting_coefficient_α_eV_Å": "under 0.05"}, "ground_state": {"method": "r²SCAN", "program": "dft", "energy_above_hull_meV_per_atom": 0, "magnetic_order": "none"}, "notes_on_the_results": {"notes": ["Without the coupling, the valence edge at Γ is a threefold level. With it, the edge there is twofold, counting spins, and a fourfold level lies 26 meV lower, which is the split-off energy. The coupling has the reverse of its sign in p orbitals, so papers often give this energy a minus sign.", "Without the coupling, the conduction edge isn't a threefold level that lies clear of the other bands, so it gets no split-off energy.", "Spins at the valence edge: the band's two branches lie within 1 meV of each other. Near Γ they have no splitting that is linear in k, or one with a coefficient under 0.05 eV Å.", "Spins at the conduction edge: the band's two branches lie within 1 meV of each other. Near X they have no splitting that is linear in k, or one with a coefficient under 0.05 eV Å."]}, "run_times": {"this_property": ["r²SCAN+SOC single point with band energies (4 atoms, 7×7×7 k-mesh, with a search for the band edges over many further k-points): 12 s on 4 vCPUs (AMD EPYC)."]}}